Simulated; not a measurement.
{"formula": "Rb2NiF6", "space_group": "Fm-3m", "property": "a calculation that gave no result", "of": {"calculation": "a search for hops corrected in HSE06", "settings": {"ion": "F", "by": "vacancy", "directions": 1}}, "method": {"name": "a search for hops corrected in HSE06, for the crystal as relaxed in r²SCAN+U (U = 2.4 eV on Ni)", "program": "dft"}, "notes": ["The remaining notes are on the crystal's structure and ground state.", "In a compound of low-spin Fe, Co or Ni without moments, the gap in r²SCAN+U can be too wide as well as too narrow."], "structure": {"cell": {"a": 8.408}, "sites": [["Rb", "8c", 0.25, 0.25, 0.25], ["Ni", "4a", 0, 0, 0], ["F", "24e", 0.2117, 0, 0]], "relaxed_in": "r²SCAN+U (U = 2.4 eV on Ni)", "starting_structure": "a measured one from the Crystallography Open Database"}, "ground_state": {"method": "r²SCAN+U", "program": "dft", "energy_above_hull_meV_per_atom": 0, "magnetic_order": "none"}, "notes_on_the_results": {"notes": ["No barrier is given for F by vacancies, since DFT moves the saddle's atoms so far from the learned potential's places that it may be another one. The search ran in the learned potential PET-MAD, in a supercell of 72 atoms that repeats every 11.9 Å, with the crystal's lattice held. The vacancy is made by removing F⁻, against a uniform background charge. The lattice is r²SCAN+U's, and HSE06's own could give another barrier. r²SCAN+U by the DFT code ran first, and put the saddle that seems to limit the path at 1.89 eV, with no correction for the cell's size. That isn't HSE06's value. Energies are counted from the vacancy's lowest form, and the potential's values, in the same supercell, are in brackets. Those values and all of the potential's other figures below come from structures that the potential relaxed and DFT didn't. The hops calculated in HSE06 are one of 3.43 Å along ⟨110⟩, with its saddle at 1.51 eV (1.99); one of 4.25 Å, at 1.52 eV (1.92). The potential's own energies, on structures that it relaxed and DFT didn't, give 1.92 eV in this supercell. Taken as they stand, DFT's give a path in all three directions at 1.51 eV. That figure fails a check, so it may be far off, and doesn't count as a value. The path also needs 1 other kind of hop, with a lower saddle, which only the potential calculated. In the supercell the potential has 1.92 eV for the saddle that limits its own easiest path, and on the same structures, with no atom moved, a second potential, PET-OMat, has 2.28 eV."]}, "run_times": {"this_calculation": ["HSE06 single point, 16 runs: from 7 s (9 atoms, 3×3×3 k-mesh) to 2.4 min (71 atoms, 1 k-point, charged cell) on 16 vCPUs, summing to 18 min.", "r²SCAN+U single point, 13 runs: from 2 s (9 atoms, 3×3×3 k-mesh) to 16 s (71 atoms, 1 k-point, charged cell) on 4 vCPUs (AMD EPYC), summing to 2.5 min.", "The learned potential PET-MAD, relaxations and nudged elastic bands for a vacancy's hops, then single points of the smaller cell in PET-OMat (71 atoms, at least 5 paths, minima and saddles relaxed again with 287 atoms): 40 min on 16 vCPUs (AMD EPYC).", "The learned potential PET-MAD, finite-difference Hessian to precondition DFT's steps, 3 runs (71 atoms): 59 to 78 s each on 4 vCPUs (AMD EPYC), summing to 3.4 min.", "Together these used 16 vCPU-hours."]}}